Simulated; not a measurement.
{"formula": "CuBC4N4", "space_group": "P-43m", "property": "Raman spectrum", "method": {"name": "harmonic modes at Γ, from force constants, Born charges and Raman tensors by perturbation theory in r²SCAN, with Placzek's formula for a powder's areas at 532 nm and 300 K, off resonance", "program": "The DFT code, with our own scripts for the modes, their symmetries and their areas", "known_error": "In our tests on 40 insulators, half of 110 measured Raman lines were met within 1.4%, and nine in ten within 7%; the line of largest area was the one that is measured strongest in 8 of 10 crystals (whose spectra we took from memory), and no efficiency was set against a measured one."}, "notes": ["Strongest means of largest area. Widths aren't calculated, and a narrow line may stand taller.", "Only a few kinds of bond are examined in naming a mode's motion, so it may also stretch others.", "Polar modes are given at their transverse frequencies, with only the Raman area that is scattered within about 15 cm⁻¹ of those. Their longitudinal and oblique waves scatter at other frequencies, and are left out of the lines, the total and the shares.", "Copper's filled 3d levels lie too high in r²SCAN, which often makes the gap far too narrow, so the electrons' response may be several times too large.", "Stability away from Γ wasn't calculated.", "The remaining notes are on the crystal's structure and ground state.", "The gap in r²SCAN is typically 20 to 30% too narrow, by our tests."], "caution": "Some of these results are doubtful; see the notes after them.", "values": {"lines_allowed_by_symmetry": 9, "strongest_line_cm-1": 2286, "strongest_line_percent_of_area": 36, "strongest_line_efficiency_1e-9_per_cm_per_sr": 1400, "total_efficiency_1e-9_per_cm_per_sr": 3800, "lines": [{"frequency_cm-1": 179, "symmetry": "T2", "area_percent_of_strongest": 94, "kinetic_energy_and_motion": "Cu 58%, N 31%"}, {"frequency_cm-1": 223, "symmetry": "E", "area_percent_of_strongest": "<1", "kinetic_energy_and_motion": "N 89%; bends BC₄N₄ groups"}, {"frequency_cm-1": 309, "symmetry": "T2", "area_percent_of_strongest": 10, "kinetic_energy_and_motion": "N 58%, C 23%; bends BC₄N₄ groups"}, {"frequency_cm-1": 513, "symmetry": "T2", "area_percent_of_strongest": 11, "kinetic_energy_and_motion": "C 73%, N 25%; bends BC₄N₄ groups"}, {"frequency_cm-1": 527, "symmetry": "E", "area_percent_of_strongest": 1, "kinetic_energy_and_motion": "C 89%; bends BC₄N₄ groups"}, {"frequency_cm-1": 595, "symmetry": "A1", "area_percent_of_strongest": 5, "kinetic_energy_and_motion": "N 58%, C 42%; stretches B–C symmetrically"}, {"frequency_cm-1": 955, "symmetry": "T2", "area_percent_of_strongest": "<1", "kinetic_energy_and_motion": "B 78%; stretches B–C antisymmetrically"}, {"frequency_cm-1": 2286, "symmetry": "T2", "area_percent_of_strongest": 100, "kinetic_energy_and_motion": "C 58%, N 42%; stretches C–N"}, {"frequency_cm-1": 2315, "symmetry": "A1", "area_percent_of_strongest": 56, "kinetic_energy_and_motion": "C 58%, N 42%; stretches C–N"}], "optical_modes_by_where_symmetry_allows_them": {"Raman": "2A1 + 2E", "Raman and infrared": "5T2", "neither Raman nor infrared": "2T1"}, "mean_electronic_permittivity": 3.12}, "structure": {"cell": {"a": 5.385}, "sites": [["Cu", "1a", 0, 0, 0], ["B", "1b", 0.5, 0.5, 0.5], ["C", "4e", 0.3303, 0.3303, 0.3303], ["N", "4e", 0.2067, 0.2067, 0.2067]], "relaxed_in": "r²SCAN", "starting_structure": "a measured one from the Crystallography Open Database"}, "ground_state": {"method": "r²SCAN", "program": "dft", "energy_above_hull_meV_per_atom": 492, "magnetic_order": "none"}, "notes_on_the_results": {"notes": ["The line at 179 cm⁻¹ is 94% as strong as the strongest, so a small error could make them change places."]}, "run_times": {"this_property": ["r²SCAN DFPT Γ-point phonons, permittivity and Born charges with their ground state (10 atoms, 54 k-points, further k-points of its own for the field's response): 51 s on 4 vCPUs (AMD EPYC).", "r²SCAN DFPT Raman tensors and χ⁽²⁾ with their ground state (10 atoms, 3×3×3 k-mesh, 4×4×4 k-mesh for the density and further k-points of its own for the field's response): 14 s on 16 vCPUs (AMD EPYC).", "Together these used 7.1 vCPU-minutes."]}}